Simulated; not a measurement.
{"formula": "FeGa(BO3)2", "space_group": "R-3", "property": "Bader charges", "method": {"name": "r²SCAN+U (U = 2.5 eV on Fe), with Bader's analysis of the density", "program": "our DFT code", "known_error": "In our tests on over 100 crystals, our DFT code's and VASP's mean charges of an element differed by 0.01 e in the median, and by about 0.3 e at most, in perchlorates, where our DFT code's match a calculation with all the electrons."}, "notes": ["A Bader charge is not an oxidation state: in a salt it's usually smaller, and in an alloy it also counts how the atoms share the space.", "Our own script averages the atoms' charges, and gives any maximum of the density on a bond between two like atoms of a non-metal or metalloid to those atoms.", "The remaining notes are on the crystal's structure and ground state.", "In our tests on oxides, the gap in r²SCAN with a U missed measured ones by 0.5 eV on average, and was about as often too wide as too narrow.", "r²SCAN+U can choose the wrong magnetic order, or give one to a crystal that really has none."], "values": {"mean_charges_e": {"Fe": 2.02, "Ga": 2.07, "B": 2.43, "O": -1.49}, "mean_basin_volumes_Å3": {"Fe": 7.6, "Ga": 6.9, "B": 1.4, "O": 11.8}}, "structure": {"cell": {"a": 4.605, "c": 14.382}, "sites": [["Fe", "3a", 0, 0, 0], ["Ga", "3b", 0, 0, 0.5], ["B", "6c", 0, 0, 0.248], ["O", "18f", 0.0046, 0.3012, 0.2486]], "relaxed_in": "r²SCAN+U (U = 2.5 eV on Fe)", "starting_structure": "a calculated one from the Alexandria database"}, "ground_state": {"method": "r²SCAN+U", "program": "our DFT code", "energy_above_hull_meV_per_atom": 5, "magnetic_order": "antiferromagnetic"}, "run_times": {"this_property": ["Our DFT code, r²SCAN+U single point with Bader charges (20 atoms, 224 k-points, spin-polarised): 32 s on 16 vCPUs (AMD EPYC)."]}}